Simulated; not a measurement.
{"material": "amorphous SiO₂/largely crystalline HfO₂ with an oxide layer of 75% Ge and 25% Pm", "family": "dipole layers between amorphous silica and largely crystalline hafnia", "design": {"dopant": "Ge", "codopant": "Pm", "share": 25}, "added_cations_1e14_per_cm2": {"Ge": 5.44, "Pm": 1.81}, "method": "Learned potentials made this structure. NEP89 quenched the two films, and PET-MAD relaxed them, and then, with every mass set to 25 u, melted the middle of the stack at 5000 K, held it at 3200 K for 4.5 ps, cooled it to 1400 K in 9 ps and then to 100 K, and relaxed it. r²SCAN in our DFT code at 500 eV (PAW, Γ point, dipole correction) then relaxed it for up to 12 steps, towards 0.12 eV/Å. Atoms tagged 0 stayed where the potentials put them, and those tagged 2 moved as one body. The undoped stacks' and crystalline oxides' values were calculated beforehand in our DFT code, with the same PAW files. A threshold shift is the vacuum step of a blank, which is the same stack with a layer of HfO₂, less this stack's. The learned potential is poor for open 4f shells, so it melted La in place of Pm, and only the DFT relaxation tells the two apart. There Pm is trivalent, with its 4f electrons held in the core, so their levels are left out of the gap.", "check_against_measurements": "This method missed its check: for six elements, differences between mean shifts were 0.32 V off, where 0.25 was allowed and predicting no change gives 0.44. That supports a large change's direction, and not its size. The other quantities are unchecked. No measured shift was compared for Ge. No measured shift was compared for Pm.", "limits": "There is no silicon channel, gate metal or fixed charge, and the layer was put at the interface by hand. The potentials have no explicit long-range electrostatics. PET-MAD's energies favour large dipoles more than r²SCAN's do, so it probably exaggerates differences between layers. The slab's free faces can set its gap. The melt's height is fixed by an assumed volume for each oxide, which the added thickness mostly repeats.", "note": "This is one small glass. Its step scatters from glass to glass by 0.6 to 1.2 V, depending on the layer, so only the mean of many is a prediction. A state's shares are as our DFT code divides it among the atoms, and another division would give other shares.", "caution": "Some of these results are doubtful; see the notes after them.", "zero_of_the_shifts": "The blank only adds HfO₂ to HfO₂, which should shift nothing, yet its vacuum step lies 0.26 ± 0.05 V from that of the stack with no layer, for an unknown cause. So the zero of these shifts is unsure by about that much, and those from the blank were mostly more negative than the measured ones. This layer's mean shift is negative from the blank and positive from the stack with no layer, so the calculation doesn't show which way it moves a threshold.", "threshold_shift_of_all_cells_V": {"mean": -0.128, "standard_error": 0.075, "cells": 126, "mean_from_the_stack_with_no_layer": 0.147}, "r2SCAN": {"vacuum_step_hafnia_less_silica_eV": -1.756, "slab_gap_eV": 4.262, "highest_filled_state_shares": {"O": 0.95, "Si": 0.0, "Hf": 0.05, "Ge": 0.0, "Pm": 0.0}, "lowest_empty_state_shares": {"O": 0.55, "Si": 0.0, "Hf": 0.27, "Ge": 0.14, "Pm": 0.04}, "threshold_shift_V": 0.739, "largest_force_left_eV_per_angstrom": 0.072, "dopants": {"Ge": {"effective_coordination_number": 4.08, "oxygen_bond_angstrom": 1.761, "share_of_its_oxygens_on_Si": 0.05, "share_of_its_oxygens_on_Hf": 0.58}, "Pm": {"effective_coordination_number": 5.47, "oxygen_bond_angstrom": 2.35, "share_of_its_oxygens_on_Si": 0.25, "share_of_its_oxygens_on_Hf": 0.67}}, "Si_O_Si_bridges": 45, "oxygens_on_one_Si": 6, "O_O_bonds": 0}, "structure_from_the_learned_potentials": {"cell_angstrom": [10.5, 10.5, 29.0], "elements": "O Si O O O Si Si Si Si O O Si O O O O Si O O O O O O Si O Si O O O O O Si O O O O Si O O Si O O Si O Si Si O O O Si Si Si Si O Si Si O Si O O O Si Si O O O O O O O O O O Hf O O O Hf Hf Hf O O O Hf O O O O Hf Hf Hf Hf O Hf Hf O O O O O Hf Hf O O O Hf Hf Hf O O O O O O O Hf O O O O O O O Hf O O Hf Hf Hf O O Hf O O O O Hf O O O O O O Hf O O Ge O Pm O Pm O O O Ge O O O O O Ge Ge Ge O Ge O O", "tags": "10011101111111000001100011010111011110101011100001010001110100000111000122221112212121111111212211222121222122221112111221121212211122112211221211111111111111111111111", "positions_angstrom": [[6.891, 10.469, 11.434], [4.524, 10.298, 5.704], [1.972, 4.996, 6.25], [3.219, 0.108, 9.555], [1.764, 5.182, 10.211], [3.985, 3.078, 12.25], [3.104, 3.962, 6.82], [0.544, 5.501, 11.213], [5.693, 9.415, 11.107], [0.798, 8.566, 10.261], [10.254, 4.124, 11.569], [0.505, 9.363, 11.669], [3.395, 1.674, 11.834], [7.209, 3.698, 10.571], [4.598, 0.019, 7.342], [3.506, 0.895, 5.041], [0.924, 6.164, 6.715], [7.426, 4.479, 6.097], [9.435, 8.549, 8.414], [5.462, 7.82, 16.394], [9.446, 9.794, 11.749], [1.912, 10.171, 6.645], [0.801, 6.593, 8.284], [9.848, 1.529, 6.048], [1.242, 6.121, 12.512], [9.317, 3.207, 12.484], [3.828, 8.836, 5.48], [8.908, 1.837, 11.731], [4.62, 3.964, 6.153], [3.171, 3.56, 13.559], [4.303, 6.313, 10.121], [10.451, 7.556, 9.3], [3.237, 8.404, 7.998], [5.57, 2.937, 12.591], [6.957, 6.168, 9.764], [5.937, 5.46, 12.089], [3.087, 0.273, 11.162], [7.57, 10.186, 7.297], [7.973, 3.978, 12.994], [2.565, 8.672, 6.524], [0.852, 8.703, 13.071], [9.697, 3.078, 6.455], [6.651, 4.013, 12.075], [6.05, 7.91, 11.536], [5.768, 6.49, 10.842], [2.15, 1.126, 5.924], [9.974, 0.565, 7.361], [9.91, 5.659, 6.331], [6.497, 2.114, 6.684], [3.315, 5.02, 9.843], [7.138, 0.727, 6.114], [8.442, 0.402, 11.145], [8.919, 4.444, 6.803], [8.658, 4.427, 8.421], [4.135, 9.626, 8.627], [7.296, 4.656, 9.273], [5.445, 9.263, 9.49], [3.024, 4.106, 15.092], [6.092, 4.233, 8.299], [1.544, 0.099, 11.576], [2.488, 2.455, 6.819], [8.942, 10.105, 8.179], [6.124, 3.7, 6.756], [1.508, 7.546, 6.041], [8.492, 1.073, 5.269], [10.075, 2.956, 13.924], [8.657, 0.387, 9.553], [9.948, 6.454, 10.416], [3.309, 4.565, 8.285], [6.03, 0.002, 5.168], [0.724, 1.404, 5.191], [3.891, 3.938, 10.891], [3.565, 2.65, 22.141], [5.315, 3.767, 22.423], [0.068, 5.177, 21.941], [5.309, 5.138, 23.892], [0.21, 1.343, 18.24], [5.313, 4.043, 17.291], [5.194, 7.658, 18.378], [7.068, 1.184, 23.532], [7.066, 10.427, 21.95], [8.849, 9.196, 20.33], [1.814, 10.387, 23.904], [6.95, 5.149, 19.787], [7.063, 7.901, 22.133], [5.58, 0.656, 18.674], [10.421, 8.914, 18.516], [2.103, 5.451, 15.071], [1.636, 7.226, 14.096], [3.486, 10.469, 19.657], [0.149, 5.331, 19.768], [1.904, 2.61, 18.62], [3.554, 5.178, 21.941], [8.931, 2.692, 18.504], [8.819, 3.765, 22.426], [8.812, 5.14, 23.893], [1.879, 1.276, 20.156], [2.113, 3.075, 16.031], [8.821, 10.388, 23.902], [5.316, 10.388, 23.906], [5.313, 9.018, 22.433], [3.631, 5.299, 19.877], [3.562, 10.426, 21.949], [1.089, 8.473, 16.099], [0.068, 2.65, 22.143], [3.559, 6.429, 23.526], [1.816, 3.768, 22.429], [0.097, 0.053, 19.8], [0.067, 10.428, 21.945], [0.062, 7.902, 22.136], [5.319, 2.33, 23.952], [1.808, 7.581, 23.956], [1.842, 4.001, 20.242], [6.158, 5.796, 17.963], [5.318, 4.037, 20.338], [3.567, 1.181, 23.532], [3.045, 1.078, 17.939], [8.561, 1.076, 19.613], [7.921, 1.091, 14.242], [1.818, 2.33, 23.959], [5.313, 7.578, 23.954], [6.17, 9.267, 14.054], [4.472, 10.401, 15.844], [7.06, 6.431, 23.522], [7.158, 10.405, 16.574], [7.058, 5.176, 21.937], [1.812, 7.739, 18.54], [8.814, 9.018, 22.429], [0.068, 1.179, 23.533], [8.808, 6.468, 19.638], [0.016, 0.641, 15.393], [7.017, 10.235, 19.867], [7.07, 2.652, 22.139], [8.809, 7.58, 23.953], [5.193, 9.343, 20.325], [8.768, 7.47, 17.046], [1.811, 9.018, 22.429], [3.561, 7.901, 22.142], [0.557, 6.27, 17.952], [1.82, 9.26, 20.159], [1.812, 5.138, 23.903], [8.817, 2.331, 23.959], [3.464, 6.51, 18.226], [0.062, 6.432, 23.526], [8.968, 2.832, 16.424], [7.119, 8.581, 18.709], [9.317, 1.792, 15.048], [8.9, 9.0, 14.728], [2.061, 0.254, 15.926], [10.251, 6.66, 14.85], [0.083, 4.716, 16.048], [0.148, 3.837, 18.324], [3.64, 3.81, 18.369], [7.135, 3.572, 18.377], [9.859, 8.067, 15.833], [5.32, 6.563, 20.135], [4.258, 9.802, 11.771], [4.459, 4.593, 15.628], [3.504, 9.0, 18.235], [5.644, 2.333, 16.359], [5.629, 0.737, 16.907], [8.842, 8.001, 18.753], [4.853, 8.765, 15.115], [1.787, 6.562, 20.169], [7.518, 10.005, 14.881], [8.885, 3.984, 20.23], [3.349, 8.326, 14.419]]}, "structure_after_r2SCAN": {"cell_angstrom": [10.5, 10.5, 29.0], "elements": "O Si O O O Si Si Si Si O O Si O O O O Si O O O O O O Si O Si O O O O O Si O O O O Si O O Si O O Si O Si Si O O O Si Si Si Si O Si Si O Si O O O Si Si O O O O O O O O O O Hf O O O Hf Hf Hf O O O Hf O O O O Hf Hf Hf Hf O Hf Hf O O O O O Hf Hf O O O Hf Hf Hf O O O O O O O Hf O O O O O O O Hf O O Hf Hf Hf O O Hf O O O O Hf O O O O O O Hf O O Ge O Pm O Pm O O O Ge O O O O O Ge Ge Ge O Ge O O", "tags": "10011101111111000001100011010111011110101011100001010001110100000111000122221112212121111111212211222121222122221112111221121212211122112211221211111111111111111111111", "positions_angstrom": [[6.909, 10.314, 11.467], [4.524, 10.298, 5.704], [1.972, 4.996, 6.25], [3.182, 0.027, 9.587], [1.705, 5.044, 10.156], [3.969, 2.964, 12.197], [3.104, 3.962, 6.82], [0.466, 5.33, 11.139], [5.689, 9.316, 11.104], [0.776, 8.446, 10.326], [10.165, 3.966, 11.515], [0.51, 9.179, 11.772], [3.369, 1.575, 11.77], [7.208, 3.636, 10.562], [4.598, 0.019, 7.342], [3.506, 0.895, 5.041], [0.924, 6.164, 6.715], [7.426, 4.479, 6.097], [9.435, 8.549, 8.414], [5.321, 7.189, 16.416], [9.468, 9.677, 11.817], [1.912, 10.171, 6.645], [0.801, 6.593, 8.284], [9.848, 1.529, 6.048], [1.184, 5.86, 12.468], [9.27, 3.072, 12.5], [3.828, 8.836, 5.48], [8.834, 1.7, 11.786], [4.62, 3.964, 6.153], [3.129, 3.44, 13.482], [4.249, 6.243, 10.17], [10.421, 7.511, 9.306], [3.237, 8.404, 7.998], [5.551, 2.823, 12.548], [6.934, 6.113, 9.793], [5.908, 5.356, 12.098], [3.078, 0.139, 11.199], [7.57, 10.186, 7.297], [7.942, 3.867, 13.006], [2.565, 8.672, 6.524], [0.797, 8.414, 13.142], [9.697, 3.078, 6.455], [6.633, 3.913, 12.068], [6.01, 7.812, 11.541], [5.73, 6.394, 10.86], [2.15, 1.126, 5.924], [9.974, 0.565, 7.361], [9.91, 5.659, 6.331], [6.497, 2.114, 6.684], [3.279, 4.948, 9.848], [7.138, 0.727, 6.114], [8.451, 0.258, 11.186], [8.919, 4.444, 6.803], [8.658, 4.427, 8.421], [4.135, 9.626, 8.627], [7.297, 4.616, 9.281], [5.439, 9.234, 9.488], [2.971, 3.805, 15.06], [6.092, 4.233, 8.299], [1.592, -0.123, 11.727], [2.488, 2.455, 6.819], [8.942, 10.105, 8.179], [6.124, 3.7, 6.756], [1.508, 7.546, 6.041], [8.492, 1.073, 5.269], [10.026, 2.729, 13.918], [8.676, 0.31, 9.595], [9.905, 6.348, 10.375], [3.309, 4.565, 8.285], [6.03, 0.002, 5.168], [0.724, 1.404, 5.191], [3.876, 3.841, 10.851], [3.39, 1.915, 22.128], [5.14, 3.032, 22.409], [-0.107, 4.442, 21.927], [5.133, 4.403, 23.878], [0.036, 0.658, 18.247], [5.152, 3.438, 17.276], [5.029, 6.979, 18.396], [6.892, 0.449, 23.519], [6.89, 9.692, 21.937], [8.66, 8.495, 20.33], [1.638, 9.652, 23.891], [6.796, 4.414, 19.777], [6.887, 7.166, 22.12], [5.383, 0.037, 18.716], [10.222, 8.223, 18.523], [2.077, 5.162, 15.124], [1.502, 6.831, 14.106], [3.317, 9.781, 19.627], [-0.016, 4.625, 19.756], [1.737, 1.922, 18.615], [3.378, 4.443, 21.927], [8.803, 2.009, 18.416], [8.643, 3.03, 22.412], [8.636, 4.405, 23.879], [1.72, 0.577, 20.145], [2.033, 2.798, 15.959], [8.645, 9.653, 23.889], [5.14, 9.653, 23.892], [5.137, 8.283, 22.419], [3.464, 4.598, 19.877], [3.387, 9.691, 21.935], [0.975, 7.84, 16.223], [-0.108, 1.916, 22.13], [3.383, 5.694, 23.513], [1.64, 3.033, 22.416], [-0.094, -0.639, 19.791], [-0.109, 9.693, 21.931], [-0.114, 7.167, 22.123], [5.144, 1.596, 23.938], [1.632, 6.846, 23.942], [1.664, 3.285, 20.246], [6.03, 5.147, 17.992], [5.161, 3.305, 20.321], [3.391, 0.446, 23.519], [2.838, 0.388, 17.89], [8.391, 0.39, 19.568], [8.04, 0.58, 14.256], [1.642, 1.595, 23.946], [5.138, 6.843, 23.941], [6.222, 8.757, 14.196], [4.418, 9.811, 15.924], [6.885, 5.696, 23.508], [7.126, 10.002, 16.685], [6.882, 4.442, 21.923], [1.657, 7.057, 18.547], [8.638, 8.284, 22.415], [-0.108, 0.444, 23.519], [8.638, 5.764, 19.652], [0.343, 0.375, 15.161], [6.851, 9.57, 19.858], [6.894, 1.917, 22.125], [8.633, 6.846, 23.94], [5.019, 8.634, 20.289], [8.596, 6.741, 17.064], [1.636, 8.284, 22.416], [3.385, 7.166, 22.128], [0.391, 5.603, 17.945], [1.648, 8.559, 20.139], [1.636, 4.404, 23.889], [8.641, 1.596, 23.946], [3.304, 5.829, 18.243], [-0.114, 5.698, 23.512], [9.019, 2.28, 16.361], [6.949, 7.922, 18.688], [9.477, 1.346, 14.934], [9.0, 8.66, 15.023], [2.06, -0.629, 15.954], [10.146, 6.111, 14.836], [0.13, 4.156, 16.071], [0.022, 3.172, 18.29], [3.479, 3.131, 18.371], [6.992, 2.885, 18.314], [9.737, 7.401, 15.945], [5.146, 5.851, 20.146], [4.275, 9.704, 11.803], [4.428, 4.162, 15.639], [3.323, 8.33, 18.199], [5.436, 1.757, 16.302], [5.522, 0.207, 16.965], [8.649, 7.299, 18.765], [4.833, 8.223, 15.16], [1.609, 5.855, 20.17], [7.544, 9.575, 15.006], [8.732, 3.256, 20.195], [3.247, 7.968, 14.493]]}, "notes_on_the_results": {"known_limit": "Where our DFT code holds a lanthanide's 4f shell in the core, it uses pslibrary's PAW files with an added f projector. That projector was set by agreement with VASP, so a repeat in VASP isn't wholly independent. "}, "run_times": ["melt and quench of 2 cells with the learned potential PET-MAD, 64 runs (167 atoms): 2,065 to 4,726 s each on 4 vCPUs (AMD EPYC, Intel Xeon).", "r²SCAN relaxation in our DFT code, 127 runs (167 atoms): 105 to 1,175 s each on 16 vCPUs (AMD EPYC, Intel Xeon).", "HSE06 single point in our DFT code, 4 runs (167 atoms): 451 to 855 s each on 16 vCPUs (AMD EPYC)."]}